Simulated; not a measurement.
{"formula": "C16H11N3", "space_group": "P-1", "property": "relaxed structure and formation energy", "method": {"name": "r²SCAN+rVV10", "program": "dft", "known_error": "On molecular and organic crystals with hydrogen in our tests, none with a Hubbard U, it put 14 formation energies 0.1 eV per atom below their measured enthalpies, and made volumes 5% too small, on average. Its competing phases and elements may have used any of our builds. Put on one zero, their energies agreed within 0.13 meV per atom in nine of ten, but about one magnetic run in fifty ended in another state."}, "notes": ["The hull is built from a list of measured and predicted phases of these elements, in the same method. Most of those were relaxed by a learned potential and then loosely by DFT, which in a few left the potential's cell as it was.", "The formation energy leaves out zero-point energy, which matters with so much hydrogen.", "The cohesive energy is relative to free atoms, and not to free molecules.", "An organic compound can lie far above the hull and still keep, since its bonds change only over high barriers.", "The groups are judged by their atoms' distances, and leave out bonds to metals.", "A label such as C1 counts that element's sites, in the structure's order.", "The formation energy is relative to graphite, H₂ molecules and N₂ molecules.", "Our list of phases has no other structure of this formula, so none was compared.", "In a crystal of molecules, the gap in r²SCAN+rVV10 was typically 35 to 45% narrower than by G₀W₀ in our tests."], "values": {"formation_energy_eV_per_atom": 0.082, "energy_above_hull_meV_per_atom": 249, "cohesive_energy_eV_per_atom": 5.37, "band_gap_eV": 3.17, "gap_is_direct": false, "least_direct_gap_eV": 3.18, "density_g_per_cm3": 1.37, "volume_Å3_per_atom": 9.94, "magnetic_order": "none", "covalent_groups_of_non_metals_per_formula_unit": {"C16H11N3": 1}, "dimensions_of_bonding": 0, "is_polar": false, "nearest_neighbours_Å": {"C–H": 1.08, "C–N": 1.16, "N–N": 1.36, "C–C": 1.38}, "neighbours": {"C1, C2, C3, C4, C5, C6, C12, C13, C14 and C16": "1 H at 1.08 to 1.09 Å and 2 C at 1.38 to 1.40 Å (C–C–C 106 to 120°)", "C7": "1 N at 1.16 Å and 1 C at 1.42 Å (N–C–C 179°)", "C8 and C10": "3 C at 1.40 to 1.46 Å", "C9": "1 H at 1.08 Å, 1 N at 1.32 Å and 1 C at 1.40 Å (N–C–C 112°)", "C11 and C15": "2 C at 1.38 to 1.46 Å and 1 N at 1.38 to 1.41 Å", "H1, H2, H3, H4, H5, H6, H7, H8, H9, H10 and H11": "1 C at 1.08 to 1.09 Å", "N1": "1 C at 1.16 Å", "N2": "1 C at 1.32 Å and 1 N at 1.36 Å (C–N–N 105°)", "N3": "1 N at 1.36 Å and 2 C at 1.38 and 1.41 Å"}, "lowest_mixture_of_other_formulas": [{"formula": "C", "share_of_atoms": 0.517}, {"formula": "NH3", "space_group": "P2_13", "share_of_atoms": 0.4, "formation_energy_eV_per_atom": -0.365, "structure_is_from": "the Materials Project"}, {"formula": "CH4", "space_group": "I-43m", "share_of_atoms": 0.083, "formation_energy_eV_per_atom": -0.258, "structure_is_from": "the Materials Project"}], "energy_above_that_mixture_meV_per_atom": 249}, "measured": ["Measured at an unlisted temperature: a = 6.976 Å, b = 9.910 Å, c = 10.420 Å, α = 113.94°, β = 92.53° and γ = 92.22° (Zhang et al., The Journal of organic chemistry, 2014; COD 4030068). The relaxed volume is 9.2% smaller. In the measured cell, the relaxed fractional coordinates put every atom but H within 0.22 Å of its measured place, and every H within 0.40 Å. A measured place of H is often rough, above all where it was found with X-rays, which hardly see H and put it too near the atom that it is bonded to.", "Measured: volume 9.89 Å³/atom (293 K, diffraction)."], "structure": {"cell": {"a": 6.925, "b": 9.443, "c": 9.881, "alpha": 112.56, "beta": 91.21, "gamma": 91.01}, "sites": [["C", "2i", -0.0018, 0.2115, 0.0227], ["C", "2i", 0.0382, 0.2966, 0.9385], ["C", "2i", 0.1074, 0.3352, 0.5734], ["C", "2i", 0.1429, 0.1852, 0.1092], ["C", "2i", 0.1428, 0.4915, 0.6411], ["C", "2i", 0.2246, 0.3561, 0.9418], ["C", "2i", 0.2271, 0.0755, 0.4604], ["C", "2i", 0.2624, 0.2353, 0.5396], ["C", "2i", 0.3058, 0.9349, 0.7389], ["C", "2i", 0.3304, 0.2438, 0.1123], ["C", "2i", 0.3324, 0.5497, 0.6742], ["C", "2i", 0.3699, 0.33, 0.0275], ["C", "2i", 0.452, 0.2934, 0.5782], ["C", "2i", 0.4827, 0.9462, 0.8143], ["C", "2i", 0.4834, 0.1997, 0.1913], ["C", "2i", 0.4869, 0.4502, 0.6441], ["H", "2i", 0.0384, 0.7109, 0.457], ["H", "2i", 0.0735, 0.6852, 0.1311], ["H", "2i", 0.0256, 0.5708, 0.6664], ["H", "2i", 0.1104, 0.1195, 0.1753], ["H", "2i", 0.146, 0.8357, 0.9784], ["H", "2i", 0.2269, 1.0239, 0.7205], ["H", "2i", 0.2568, 0.4209, 0.8748], ["H", "2i", 0.3659, 0.505, 0.3324], ["H", "2i", 0.4284, 0.7839, 0.4468], ["H", "2i", 0.4278, 0.9529, 0.1298], ["H", "2i", 0.484, 0.6273, 0.9741], ["N", "2i", 0.1981, 0.9459, 0.3933], ["N", "2i", 0.2334, 0.7927, 0.6868], ["N", "2i", 0.3626, 0.71, 0.7298]], "relaxed_in": "r²SCAN+rVV10", "before_relaxation": {"source": "a measured one from the Crystallography Open Database", "space_group": "P-1", "cell": {"a": 6.976, "b": 9.91, "c": 10.42, "alpha": 113.94, "beta": 92.53, "gamma": 92.22}, "sites": [["C", "2i", 0.0047, 0.219, 0.0205], ["C", "2i", 0.0498, 0.2928, 0.937], ["C", "2i", 0.1208, 0.3279, 0.5723], ["C", "2i", 0.1462, 0.1961, 0.1049], ["C", "2i", 0.151, 0.4791, 0.6373], ["C", "2i", 0.2379, 0.3435, 0.9387], ["C", "2i", 0.2436, 0.0801, 0.4691], ["C", "2i", 0.2755, 0.2387, 0.5431], ["C", "2i", 0.3077, 0.9123, 0.7365], ["C", "2i", 0.3346, 0.2463, 0.1078], ["C", "2i", 0.3376, 0.5428, 0.6719], ["C", "2i", 0.3797, 0.3205, 0.0236], ["C", "2i", 0.4614, 0.3028, 0.5817], ["C", "2i", 0.4797, 0.93, 0.8163], ["C", "2i", 0.4858, 0.2075, 0.1887], ["C", "2i", 0.493, 0.4543, 0.6444], ["H", "2i", 0.0039, 0.7148, 0.4521], ["H", "2i", 0.0457, 0.6918, 0.1199], ["H", "2i", 0.047, 0.5387, 0.658], ["H", "2i", 0.1144, 0.1462, 0.1605], ["H", "2i", 0.1215, 0.8153, 0.9803], ["H", "2i", 0.2498, 0.9891, 0.7234], ["H", "2i", 0.2692, 0.3932, 0.8828], ["H", "2i", 0.3823, 0.503, 0.3319], ["H", "2i", 0.4349, 0.757, 0.435], ["H", "2i", 0.4443, 0.9829, 0.1366], ["H", "2i", 0.494, 0.6453, 0.9756], ["N", "2i", 0.2167, 0.9555, 0.4092], ["N", "2i", 0.2362, 0.7737, 0.6817], ["N", "2i", 0.3651, 0.6996, 0.7286]]}}, "notes_on_the_results": {"notes": ["DFT reaches this structure both by itself and after a learned potential has taken the relaxation's first steps. No distortion of lower symmetry was looked for, except any that an order of spins or orbitals brings, so the crystal may be unstable against one.", "Its volume ends 9% smaller than in the measured structure from which it began. The calculation leaves out thermal and zero-point expansion.", "The strongest bonds, judged by their lengths, form separate C₁₆H₁₁N₃ groups, and the shortest contact between those is H–H at 2.37 Å. Between atoms other than H it is C–N at 3.29 Å.", "No moments survive from a start with parallel spins.", "The band gap is indirect, from the zone-boundary point k = (0, 0.5, 0) to a point near k = (0.21, 0.14, 0.13). The least direct gap lies at a point near k = (0.16, 0.18, 0.07). Here k is in the reciprocal axes of the conventional cell."]}, "run_times": {"relaxation_and_ground_state": ["The learned potential PET-MAD, first guess at the structure, which DFT may not use (60 atoms): 53 s on 4 vCPUs (AMD EPYC).", "r²SCAN+rVV10 single point, 2 runs (60 atoms, 18 k-points, spin-polarised): 22 s each on 16 vCPUs.", "r²SCAN+rVV10 relaxation, 5 runs (60 atoms): from 8 s (24 k-points, 2 steps) to 71 s (18 k-points, 15 steps) on 16 vCPUs, summing to 2.6 min.", "r²SCAN+rVV10 single point with band energies, 2 runs (60 atoms, 24 k-points): 26 s (bands at 78 k-points) and 29 s (bands at 23 k-points) on 16 vCPUs (Intel Xeon).", "Together these used 72 vCPU-minutes."]}}